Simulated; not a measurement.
{"title": "NH₃ forming from NH₂ and a neighbouring NH, on bare AlN(10-10) (after 3 HF)", "sort": "an anion's removal by a neighbour's proton", "process": "chemical etching, by neutral molecules or atoms in a vacuum, with no ions, light or solvent", "equation": "*NH₂ + *NH → *N + NH₃(g)", "notation": "A star marks an atom that is bound to the rest of the solid, a dot a dangling bond, and (g) one molecule or atom in the gas.", "surface": "bare AlN(10-10). The surface had already been through *Al + *N + HF(g) → *Al–F + *N–H. Then came *Al + *NH + HF(g) → *Al–F + *NH–H. Then came *Al + *N + HF(g) → *Al–F + *N–H. Each earlier step gave the lowest such product that a search found, whatever its barrier. Their halogens were then tried in other places nearby, which gave no form over 0.1 eV lower.", "series": [{"series": "An anion takes a neighbour's proton and leaves (the earlier steps: 3 × HF)", "what_changes": "the surface and its site", "here": "bare AlN(10-10); NH₂"}], "method": {"slab": "The slab was cut from the bulk crystal, with 4 bilayers and a bare, relaxed back. The lowest 2 are held. For this record DFT relaxed all but the 48 held atoms of the slab's 102 (Al₄₈N₄₈H₃F₃), in a periodic cell of 10.56 by 9.95 Å at 118° (0.93 nm²) that is 22.5 Å high.", "dft": "Plane-wave PAW DFT, with a cutoff of 570 eV (around which the plane waves fade out), the Γ point alone, Gaussian smearing of 0.01 eV and a dipole correction. Each gas is one molecule in a box, at the same cutoff. Structures were converged on r²SCAN+rVV10's own forces, to 0.03 eV/Å unless a doubt says otherwise, by our optimiser, in which a learned potential only chooses the next point. Each energy is then a single point with a search for lower electronic states, magnetic ones included. The values in HSE06-D3(BJ), rev-vdW-DF2, RPBE and ωB97M-V are such single points on r²SCAN+rVV10's structures, and not those methods' own minima or saddles. RPBE has no dispersion term, so can put a state that dispersion binds, as it does a large adsorbed molecule, far too high.", "search": "Paths were searched with the potential PET-MAD (PET-MAD-S 1.6, learned from r²SCAN without spin), with D3(BJ) added. From 1 choice of reacting atoms it relaxed 95 poses with the bonds half made, tried to climb from 1 of them to saddles, and drove the bonds from 10 other starts, and found 11 paths, repeats included. 2 of the lowest paths were then tried in DFT. The record gives the lowest, preferring those without side reactions. Each saddle has a negative curvature in DFT, and was followed down on both sides. A lower path, or another reaction altogether, may exist. Beside those counts, a second search from 21 new starts, with another learned potential, offered DFT one further path. The path that is given came from it. The lowest product was also sought by a second search, from new starts.", "zero_point_terms": "They are harmonic, from the vibrations of 14 atoms at and around the reacting bonds, with all the others held."}, "known_errors": ["This sort of step hasn't been checked against measurements. Where 17 saddles from the same search were set against experiments, mostly for small molecules on silicon and metals, r²SCAN+rVV10's energy from the gas was off by 0.38 eV on average (70% of their mean size), and too low in 16.", "In a random 44 steps with a whole barrier, a harder search from another seed moved that by a mean 0.04 eV (3%), and lowered no highest saddle by over 0.05 eV, but in two it found only a barrier 0.3 or 0.5 eV (5 or 48%) higher. Of eight with a partial or stray path, it lowered one by 1.05 eV (75% of those barriers' mean). Of 11 with no barrier, it gave a saddle in one. ", "Energies are electronic ones, extrapolated to no smearing, with no zero-point, thermal or entropy terms and no spin–orbit coupling. They hold for this slab and coverage, and the slab's size wasn't varied for this case.", "A surface that earlier steps prepared may not be in its lowest form. "], "reacting_bonds": {"mechanism_searched": "A proton moves from NH to NH₂, which leaves as NH₃.", "site_and_mechanism": "directly", "bonds_to_form": ["N91–H102"], "bonds_to_break": ["N93–H102"], "bonds_free_to_break_or_stay": ["N91–Al74", "N91–Al76"]}, "outcome": "One saddle was found on the path. The step's largest rise is from the surface before the step to the products apart.", "values": [{"quantity": "barrier", "definition": "The energy of the saddle less that of the surface before the step.", "eV": {"r²SCAN+rVV10": 3.11, "HSE06-D3(BJ)": 3.22, "rev-vdW-DF2": 2.92, "RPBE": 2.9, "ωB97M-V": 3.28}, "agreement": "The slab's 4 methods with dispersion span 0.36 eV, or 12% of r²SCAN+rVV10's value.", "zero_point_term_to_add_eV": {"r²SCAN+rVV10": -0.15}}, {"quantity": "reverse barrier", "definition": "The energy of the saddle less that of the path's end.", "eV": {"r²SCAN+rVV10": 0.31, "HSE06-D3(BJ)": 0.36, "rev-vdW-DF2": 0.29, "RPBE": 0.35, "ωB97M-V": 0.47}, "agreement": "The slab's 4 methods with dispersion span 0.18 eV, or 58% of r²SCAN+rVV10's value.", "zero_point_term_to_add_eV": {"r²SCAN+rVV10": -0.12}}, {"quantity": "largest rise", "definition": "Each method's own largest rise from one state to a later one, between the reactants and the products, among the states that it calculated. In r²SCAN+rVV10 it's from the surface before the step to the products apart. In r²SCAN+rVV10 its surface after the step lies 2.22 eV above the lowest product found, so a better way to the gas may need up to that much less.", "eV": {"r²SCAN+rVV10": 4.93, "HSE06-D3(BJ)": 5.01, "rev-vdW-DF2": 4.52, "RPBE": 3.71, "ωB97M-V": 4.92}, "agreement": "The slab's 4 methods with dispersion span 0.49 eV, or 10% of r²SCAN+rVV10's value.", "zero_point_term_to_add_eV": {"r²SCAN+rVV10": -0.15}}, {"quantity": "reaction energy", "definition": "The energy of the products apart less that of the surface before the step. It's negative where the step releases energy. The surface after was relaxed from this path's end, and may not be in its lowest form.", "eV": {"r²SCAN+rVV10": 4.93, "HSE06-D3(BJ)": 5.01, "rev-vdW-DF2": 4.52, "RPBE": 3.71, "ωB97M-V": 4.92}, "agreement": "The slab's 4 methods with dispersion agree on the sign, and span 0.49 eV, or 10% of r²SCAN+rVV10's value. RPBE, without dispersion, has the same sign as r²SCAN+rVV10.", "zero_point_term_to_add_eV": {"r²SCAN+rVV10": -0.15}}, {"quantity": "reaction energy to the lowest product found", "definition": "The same equation's energy, to the lowest product of a separate search over sites and conformers, which a learned potential proposed and DFT relaxed. No path to that product was calculated. This case's series take this value. Its route or site: directly. In it Al74 is bonded to N96, F97, N80 and N67; Al76 is bonded to N93, F97, N82 and N69; N93 is bonded to Al87, Al76 and Al78. The lowest product also has Al74–F97, Al76–F97 and Al85–F101 formed, and Al85–F97 and Al87–F101 parted, which its energy includes.", "eV": {"r²SCAN+rVV10": 2.71, "HSE06-D3(BJ)": 2.83, "rev-vdW-DF2": 2.5, "RPBE": 1.93, "ωB97M-V": 2.68}, "agreement": "The slab's 4 methods with dispersion agree on the sign, and span 0.33 eV, or 12% of r²SCAN+rVV10's value. RPBE, without dispersion, has the same sign as r²SCAN+rVV10."}, {"quantity": "reaction energy before anything leaves", "definition": "The energy of the path's end less that of the surface before the step.", "eV": {"r²SCAN+rVV10": 2.79, "HSE06-D3(BJ)": 2.86, "rev-vdW-DF2": 2.63, "RPBE": 2.55, "ωB97M-V": 2.81}, "agreement": "The slab's 4 methods with dispersion agree on the sign, and span 0.23 eV, or 8% of r²SCAN+rVV10's value. RPBE, without dispersion, has the same sign as r²SCAN+rVV10.", "zero_point_term_to_add_eV": {"r²SCAN+rVV10": -0.03}}, {"quantity": "desorption energy of what leaves", "definition": "The energy of the products apart less that of the path's end. It includes the surface's relaxation afterwards, and no barrier to it was searched for. In r²SCAN+rVV10 its surface after the step lies 2.22 eV above the lowest product found, so a better way to the gas may need up to that much less.", "eV": {"r²SCAN+rVV10": 2.13, "HSE06-D3(BJ)": 2.15, "rev-vdW-DF2": 1.89, "RPBE": 1.15, "ωB97M-V": 2.11}, "agreement": "The slab's 4 methods with dispersion agree on the sign, and span 0.26 eV, or 12% of r²SCAN+rVV10's value. RPBE, without dispersion, has the same sign as r²SCAN+rVV10.", "zero_point_term_to_add_eV": {"r²SCAN+rVV10": -0.12}}], "rate_constants": {"about": "log₁₀ of rates in s⁻¹ over one saddle at one site, by harmonic transition-state theory. Each takes its method's energies, and r²SCAN+rVV10's quantum vibrations of the atoms that the zero-point terms cover, with those under 50 cm⁻¹ raised to that. The spread is that of the methods with dispersion. It isn't the whole error, since tunnelling, other paths, anharmonic motion and the other atoms' entropy are left out. None is given where a barrier is too low for the theory, or from a molecule that the method binds by under 3kT. They haven't been checked against measurements, and aren't rates of growth or etching.", "tables": [{"of": "From the surface before the step over the saddle. The products lie above this saddle, so the whole step can be far slower.", "rates": [{"celsius": 25, "log10_per_second": {"r²SCAN+rVV10": -37.0, "HSE06-D3(BJ)": -38.8, "rev-vdW-DF2": -33.8, "RPBE": -33.5, "ωB97M-V": -39.9}, "spread_in_decades": 6.1}, {"celsius": 250, "log10_per_second": {"r²SCAN+rVV10": -15.3, "HSE06-D3(BJ)": -16.3, "rev-vdW-DF2": -13.5, "RPBE": -13.3, "ωB97M-V": -16.9}, "spread_in_decades": 3.4}, {"celsius": 600, "log10_per_second": {"r²SCAN+rVV10": -3.7, "HSE06-D3(BJ)": -4.3, "rev-vdW-DF2": -2.6, "RPBE": -2.5, "ωB97M-V": -4.7}, "spread_in_decades": 2.1}]}, {"of": "Backwards from the path's end over the saddle.", "rates": [{"celsius": 25, "log10_per_second": {"r²SCAN+rVV10": 9.2, "HSE06-D3(BJ)": 8.4, "rev-vdW-DF2": 9.6, "RPBE": 8.7, "ωB97M-V": 6.5}, "spread_in_decades": 3.1}, {"celsius": 250, "log10_per_second": {"r²SCAN+rVV10": 10.6, "HSE06-D3(BJ)": 10.2, "rev-vdW-DF2": 10.8, "RPBE": 10.3, "ωB97M-V": 9.1}, "spread_in_decades": 1.7}, {"celsius": 600, "log10_per_second": {"r²SCAN+rVV10": 11.4, "HSE06-D3(BJ)": 11.1, "rev-vdW-DF2": 11.5, "RPBE": 11.2, "ωB97M-V": 10.5}, "spread_in_decades": 1.0}]}]}, "states": {"about": "All of these are r²SCAN+rVV10's, unless a key names another method. An atom's number is its place in the cell, and a bonded neighbour is any atom within about 1.3 times the sum of the covalent radii, which at a saddle can be a mere contact. Energies count from the surface before the step, with any arriving gas far away. An imaginary wavenumber is from DFT's curvature along a direction that the optimiser's model gave, so its size is a lower limit. Stiff vibrations are the harmonic ones above 1300 cm⁻¹, of the atoms around the reacting bonds alone. A slab's gap and edges are those of the whole thin slab at its k-points, surface states and underside included, so they aren't the material's own. Where a molecule has no bound empty level, its LUMO is a state of its box. The dipole is the whole cell's, and is positive where its positive end is on top.", "in_order": [{"state": "the surface before the step", "is": "a minimum", "energy_eV": 0.0, "lengths_Å": {"N91–H102": 3.22, "N93–H102": 1.02, "N91–Al74": 1.91, "N91–Al76": 1.89}, "stiff_vibrations_per_cm": [1642, 3294, 3382, 3426], "bonded_neighbours_Å": {"Al74": "N96 1.80, N80 1.90, N91 1.91, N67 1.92", "Al76": "N93 1.86, N69 1.88, N91 1.89, N82 1.89", "N91": "H98 1.02, H100 1.03, Al76 1.89, Al74 1.91", "N93": "H102 1.02, Al76 1.86, Al78 1.89, Al87 1.93", "H102": "N93 1.02"}, "bader_charges_e": {"Al74": 2.5, "Al76": 2.51, "N91": -1.74, "N93": -2.05, "H102": 0.38}, "gap_eV": {"r²SCAN+rVV10": 3.21, "HSE06-D3(BJ)": 3.95}, "band_edges_from_the_vacuum_eV": {"r²SCAN+rVV10": {"highest_filled": -7.04, "lowest_empty": -3.83}, "HSE06-D3(BJ)": {"highest_filled": -7.61, "lowest_empty": -3.67}}, "dipole_e_Å": -0.65}, {"state": "the path's start", "is": "a minimum", "energy_eV": 0.0, "lengths_Å": {"N91–H102": 3.22, "N93–H102": 1.02, "N91–Al74": 1.91, "N91–Al76": 1.89}}, {"state": "the saddle", "is": "a saddle", "energy_eV": 3.11, "lengths_Å": {"N91–H102": 1.28, "N93–H102": 1.57, "N91–Al74": 2.3, "N91–Al76": 2.01}, "angles_deg": {"N93–H102–N91": 144, "Al74–N91–H102": 157, "Al76–N91–H102": 61}, "imaginary_wavenumber_per_cm": 1292, "stiff_vibrations_per_cm": [1452, 1621, 1766, 3193, 3227], "bonded_neighbours_Å": {"Al74": "N96 1.80, N80 1.88, N67 1.90, N91 2.30", "Al76": "H102 1.77, N93 1.80, N69 1.83, N82 1.86, N91 2.01", "N91": "H98 1.03, H100 1.03, H102 1.28, Al76 2.01, Al74 2.30", "N93": "Al76 1.80, Al78 1.87, Al87 1.87", "H102": "N91 1.28, Al76 1.77"}, "bader_charges_e": {"Al74": 2.48, "Al76": 2.5, "N91": -1.6, "N93": -2.3, "H102": 0.42}, "gap_eV": {"r²SCAN+rVV10": 3.06, "HSE06-D3(BJ)": 3.8}, "dipole_e_Å": -0.71}, {"state": "the path's end", "is": "a minimum", "energy_eV": 2.79, "lengths_Å": {"N91–H102": 1.03, "N93–H102": 2.39, "N91–Al74": 2.09, "N91–Al76": 2.58}, "stiff_vibrations_per_cm": [1480, 1623, 1632, 3143, 3218, 3312], "bonded_neighbours_Å": {"Al74": "N96 1.80, N80 1.88, N67 1.90, N91 2.09", "Al76": "N93 1.75, N69 1.83, N82 1.85", "N91": "H98 1.03, H102 1.03, H100 1.04, Al74 2.09", "N93": "Al76 1.75, Al78 1.83, Al87 1.84", "H102": "N91 1.03"}, "bader_charges_e": {"Al74": 2.49, "Al76": 2.46, "N91": -1.44, "N93": -2.42, "H102": 0.41}, "gap_eV": {"r²SCAN+rVV10": 3.04, "HSE06-D3(BJ)": 3.79}, "dipole_e_Å": -0.68}, {"state": "the surface after the step", "is": "a minimum", "bonded_neighbours_Å": {"Al74": "N96 1.76, N80 1.83, N67 1.85", "Al76": "N93 1.74, N69 1.84, N82 1.84", "N93": "Al76 1.74, Al78 1.82, Al87 1.83"}, "bader_charges_e": {"Al74": 2.43, "Al76": 2.43, "N93": -2.41}, "gap_eV": {"r²SCAN+rVV10": 2.58, "HSE06-D3(BJ)": 3.42}, "band_edges_from_the_vacuum_eV": {"r²SCAN+rVV10": {"highest_filled": -7.49, "lowest_empty": -4.91}, "HSE06-D3(BJ)": {"highest_filled": -8.08, "lowest_empty": -4.66}}, "dipole_e_Å": -1.02}, {"state": "the leaving gas", "is": "a molecule of NH₃", "lengths_Å": {"N91–H102": 1.01}, "stiff_vibrations_per_cm": [1669, 1669, 3475, 3591, 3592], "bonded_neighbours_Å": {"N91": "H98 1.01, H100 1.01, H102 1.01", "H102": "N91 1.01"}, "bader_charges_e": {"N91": -1.05, "H102": 0.35}, "homo_lumo_gap_eV": {"r²SCAN+rVV10": 6.23, "HSE06-D3(BJ)": 6.76}}]}, "structures": {"about": "Positions in Å of the reacting groups and the atoms that hold them, with the vacuum along +z. The minima and saddles are r²SCAN+rVV10's. The slab is periodic in its plane, so two bonded atoms may be printed a cell apart.", "the path's start": "N67 -4.39 8.29 12.26; N69 -1.69 9.73 12.27; Al74 -4.75 8.81 14.07; Al76 -1.98 10.29 14.04; Al78 0.82 11.69 14.05; N80 -5.58 10.53 14.03; N82 -2.90 11.94 14.02; Al87 0.60 8.73 14.94; N91 -3.17 9.24 15.06; N93 -0.32 10.43 14.86; N96 -5.76 7.53 14.84; H98 -2.79 8.46 15.59; H100 -3.52 9.85 15.82; H102 -0.40 10.65 15.86", "the saddle": "N67 -4.38 8.30 12.27; N69 -1.70 9.71 12.19; Al74 -4.74 8.82 14.06; Al76 -1.93 10.37 13.88; Al78 0.76 11.63 14.14; N80 -5.56 10.51 14.05; N82 -2.92 11.95 13.98; Al87 0.54 8.79 14.97; N91 -2.89 9.36 15.32; N93 -0.43 10.39 14.86; N96 -5.71 7.54 14.87; H98 -2.77 8.46 15.81; H100 -3.42 9.97 15.97; H102 -1.71 9.80 15.54", "the path's end": "N67 -4.38 8.29 12.27; N69 -1.70 9.71 12.20; Al74 -4.77 8.80 14.06; Al76 -1.82 10.44 13.88; Al78 0.79 11.65 14.11; N80 -5.57 10.51 14.04; N82 -2.92 11.91 14.01; Al87 0.53 8.82 14.98; N91 -3.31 9.12 15.52; N93 -0.36 10.43 14.84; N96 -5.74 7.52 14.86; H98 -3.39 8.23 16.03; H100 -3.77 9.85 16.10; H102 -2.31 9.32 15.68"}, "run_times": ["search for the lowest product with the learned potential PET-MAD and D3(BJ), 4 runs (98 to 102 atoms): 183 to 390 s each on 16 vCPUs (AMD EPYC).", "r²SCAN+rVV10 relaxation, with the learned potential PET-MAD choosing the steps, 13 runs (96 to 102 atoms): 22 to 63 s each on 16 vCPUs (AMD EPYC).", "r²SCAN+rVV10 single point, with a search for lower electronic states, 17 runs (96 to 102 atoms): 25 to 80 s each on 16 vCPUs (AMD EPYC, Intel Xeon).", "r²SCAN+rVV10 relaxation of a molecule in the DFT code, with the learned potential PET-MAD choosing the steps, 3 runs (2 to 4 atoms): 11 to 27 s each on 8 vCPUs (AMD EPYC).", "r²SCAN+rVV10 single point of a molecule in the DFT code, with a search for lower electronic states, 3 runs (2 to 4 atoms): 15 to 21 s each on 8 vCPUs (AMD EPYC).", "relaxations with the learned potential PET-MAD and D3(BJ), 3 runs (98 to 102 atoms): 265 to 464 s each on 8 vCPUs (AMD EPYC).", "search for the step's paths with the learned potential PET-MAD and D3(BJ) (102 atoms): 346 s on 16 vCPUs (Intel Xeon).", "starts for a second search with the learned potential PET-MAD and D3(BJ) (102 atoms): 251 s on 8 vCPUs (AMD EPYC).", "searches for saddles and their ends with a learned potential, and not DFT (102 atoms): 17 s on one shared H100.", "single points on a second search's paths with the learned potential PET-MAD and D3(BJ) (102 atoms): 47 s on 4 vCPUs (AMD EPYC).", "r²SCAN+rVV10 search for saddles and their ends in the DFT code, with the learned potential PET-MAD choosing the steps (102 atoms): 340 s on 16 vCPUs (AMD EPYC).", "first guesses at the step's saddles with the learned potential PET-MAD and D3(BJ) (102 atoms): 249 s on 16 vCPUs (AMD EPYC).", "relaxations with a learned potential, and not DFT (98 atoms): 5 s on one shared H100.", "checks of the proposed structures with the learned potential PET-MAD and D3(BJ) (102 atoms): 33 s on 8 vCPUs (AMD EPYC).", "rev-vdW-DF2 single point, with a search for lower electronic states, 2 runs (98 to 102 atoms): 24 to 38 s each on 16 vCPUs (AMD EPYC).", "RPBE single point, with a search for lower electronic states, 2 runs (98 to 102 atoms): 13 to 14 s each on 16 vCPUs (AMD EPYC).", "HSE06-D3(BJ) single point, with a search for lower electronic states, 2 runs (98 to 102 atoms): 11 to 12 s each on one H200.", "ωB97M-V single point, with a search for lower electronic states (98 atoms): 16 s on one H200.", "rev-vdW-DF2 single point of a molecule in the DFT code, with a search for lower electronic states (4 atoms): 10 s on 8 vCPUs (AMD EPYC).", "RPBE single point of a molecule in the DFT code, with a search for lower electronic states (4 atoms): 7 s on 8 vCPUs (AMD EPYC).", "HSE06-D3(BJ) single point of a molecule in the DFT code, with a search for lower electronic states (4 atoms): 10 s on 8 vCPUs (AMD EPYC).", "ωB97M-V single point of a molecule in the DFT code, with a search for lower electronic states (4 atoms): 29 s on 8 vCPUs (AMD EPYC).", "ωB97M-V single point, with a search for lower electronic states (102 atoms): 25 s on one H100.", "rev-vdW-DF2 single points on 3 structures in the DFT code, with a search for lower electronic states (102 atoms): 66 s on 16 vCPUs (AMD EPYC).", "RPBE single points on 3 structures in the DFT code, with a search for lower electronic states (102 atoms): 37 s on 16 vCPUs (AMD EPYC).", "HSE06-D3(BJ) single points on 3 structures in the DFT code, with a search for lower electronic states (102 atoms): 31 s on one H200.", "ωB97M-V single points on 3 structures in the DFT code, with a search for lower electronic states (102 atoms): 48 s on one H200.", "r²SCAN+rVV10 force constants by finite differences in the DFT code, 4 runs (98 to 102 atoms): 226 to 368 s each on 16 vCPUs (AMD EPYC).", "r²SCAN+rVV10 force constants by finite differences in the DFT code (4 atoms): 42 s on 8 vCPUs (AMD EPYC)."]}